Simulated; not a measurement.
{"formula": "MgZnS2", "space_group": "Pmc2_1", "property": "point defect", "of": {"defect": "Nd on Zn's site"}, "method": {"name": "HSE06 supercell at one k-point, with the atoms held where r²SCAN left them after a search in PBEsol, and corrected for its size, with the 4f electrons of Nd held in the core, as many as Nd³⁺ has", "program": "VASP 6.6.1, with our DFT code for the band gap and the permittivities, and pydefect 0.10.1 for the correction", "known_error": "This sort of defect wasn't checked systematically, but donors' levels deeper than 0.1 eV were 0.3 eV from measured ones on average, and anion vacancies' 0.5 eV; any level at which the 4f shell of Nd gains or loses an electron is missing, and so is any charge that needs one."}, "notes": ["Charges from +1 to −3 were calculated, in a supercell of 48 atoms whose images lie 10.1 Å apart. There, at one mean-value k-point, away from Γ, VASP relaxed 22 defect structures with PBEsol, and then, with r²SCAN, the best at each charge that the defect held. A relaxation stops, often at its first step in the second functional, once it is predicted to gain under 4 meV more in the first or 8 meV in the second, and that gain is counted. One that runs out of steps may have up to 50 meV left. The size correction (after Kumagai and Oba) uses a static permittivity of 7.1 to 7.6 by axis.", "This Nd has its usual valence at a charge of +1, so at −1 the last electrons may be trapped on the host's atoms beside it. Only the nearest neighbours are listed, so longer bonds may be left out.", "The remaining notes are on the crystal's structure and ground state.", "The gap in r²SCAN is typically 20 to 30% too narrow, by our tests."], "caution": "Some of these results are doubtful; see the notes after them.", "structure": {"cell": {"a": 3.906, "b": 6.795, "c": 6.368}, "sites": [["Mg", "2a", 0, 0.1708, 0], ["Zn", "2b", 0.5, 0.336, 0.5], ["S", "2a", 0, 0.1737, 0.3853], ["S", "2b", 0.5, 0.3434, 0.8679]], "relaxed_in": "r²SCAN", "starting_structure": "a calculated one from the Alexandria database"}, "values": {"host_band_gap_eV": 3.88, "stable_charges": null, "transition_levels": [{"charges": "+1/-1", "above_valence_band_eV": null, "below_conduction_band_eV": null}]}, "ground_state": {"method": "r²SCAN", "program": "our DFT code", "energy_above_hull_meV_per_atom": 26, "magnetic_order": "none"}, "notes_on_the_results": {"notes": ["VASP then ran HSE06 on four of the defect's structures and on the perfect cell, with the atoms held. Those are the states that were stable in r²SCAN or might become so, and the hybrid hasn't tested any other charge. The valence-band top is the perfect cell's highest level, moved by r²SCAN's step from its k-point to the true top, and the gap of 3.9 eV is HSE06's by our DFT code.", "As the Fermi level rises through the gap, the defect's charge seems to go from +1 to −1. (+1/−1) isn't settled: at a charge of 0, the study in r²SCAN, with self-interaction taken out, traps its electron, and the hybrid binds it less than that study does, and by under 0.6 eV if at all, on a structure from that study. Whatever that state's energy, the charges +1 and −1 cross 3.76 eV above the valence-band top and 0.13 eV below the conduction-band bottom, so the donor level is at least that deep. The charge of −1 may not be stable at all, since the state at a charge of 0 may lie lower.", "Counting from the valence-band top, the study from r²SCAN's energies, in the same gap, has (+1/0) at 3.41 eV. That study's energy at a charge of 0 isn't plain r²SCAN's, whose self-interaction tends to spread a carrier. The trapped electron's energy is taken from its orbital, as calculated in the same structure without that carrier.", "At a charge of +1, it has 4 S at 2.67 to 2.70 Å, where Zn had 4 S at 2.35 Å. At a charge of −1, it has 4 S at 2.70 to 2.88 Å and 1 Zn at 3.28 Å, where Zn had 4 S at 2.35 Å, and lies 0.7 Å off the site, and one Zn atom has moved 1.7 Å towards the defect's site.", "With self-interaction taken out, the study in r²SCAN traps an electron 0.47 eV from the conduction-band bottom, at a charge of 0. Methods can differ by half an eV or more on such a carrier, even on one structure.", "At a charge of −3 at least one starting structure didn't settle, or rearranged the whole cell, and is left out. The 4f electrons of Nd are held in the core, so any band edge, level or trapping that they would bring is left out.", "These further numbers aren't settled. A state at a charge of 0 isn't counted, since a carrier is bound less than in r²SCAN with its self-interaction taken out. If it is counted, then by HSE06's own states, at +1, 0 and −1, the metastable (+1/0) lies 0.12 eV below the conduction-band bottom.", "No starting structure put a second electron into the first one's distortion, so a state with two may lie lower than any here, which would deepen its level or add one.", "HSE06 often makes so wide a gap too narrow, by a few tenths of an eV or, in the widest, by over 2 eV, so levels may lie further from one edge or both than is given, and one just inside the true gap may be missed."]}, "run_times": {"this_property": ["Our DFT code, r²SCAN single point (8 atoms, 54 k-points): 7 s on 4 vCPUs (AMD EPYC).", "Our DFT code, HSE06 single point with band energies (8 atoms, 45 k-points, bands at 1 k-point): 25 s on 16 vCPUs (AMD EPYC).", "Our DFT code, r²SCAN single point with band energies (8 atoms, 128 k-points, bands at 4 k-points): 10 s on 4 vCPUs (AMD EPYC).", "Our DFT code, r²SCAN DFPT Γ-point phonons, permittivity and Born charges with their ground state (8 atoms, 54 k-points, further k-points of its own for the field's response): 44 s on 16 vCPUs (Intel Xeon).", "pydefect, finite-size charge corrections, 33 runs: 2 to 4 s each on 4 vCPUs (AMD EPYC), summing to 1.7 min.", "Its runs, timed or not, include those on the perfect crystal, and the semilocal search for the defect's structures."]}}